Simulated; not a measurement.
{"material": "amorphous Sb₃₄In₁₁Te₅₅", "nominal_atomic_percent": {"In": 11.0, "Sb": 34.0, "Te": 55.0}, "how_its_cells_were_made": "A learned potential (a NEP) cooled 6 melts of about 100 atoms (starting temperature 1200 K) at 0.7 to 6.3 K/ps, under 0.3 GPa, and another, PET-MAD, annealed them. VASP, in r²SCAN+rVV10 without spin, then relaxed each glass's atoms and volume at 0 K. The melts were cooled under a load, which was chosen to bring six trial glasses near their measured densities. So fast a quench leaves more disorder than a real glass has, and the composition may really crystallise or unmix.", "cell": "Number 2 of 6. One cell's values scatter about the glass's.", "atoms_in_the_cell": {"In": 11, "Sb": 35, "Te": 56}, "structure": {"method": "A learned potential's quench, last relaxed in r²SCAN+rVV10 by our DFT code.", "cubic_cell_side_angstrom": 15.284, "positions_angstrom": {"In": [[9.89, 11.31, 9.28], [15.21, 10.18, 3.93], [9.31, 8.97, 13.66], [9.25, 4.99, 14.68], [6.14, 0.31, 11.88], [10.75, 12.75, 12.78], [6.01, 3.25, 2.74], [9.33, 1.71, 5.06], [12.95, 8.61, 6.9], [14.76, 0.43, 11.04], [6.97, 5.82, 5.87]], "Sb": [[14.84, 11.38, 10.54], [1.72, 3.71, 2.46], [3.39, 3.24, 10.74], [12.11, 14.73, 3.42], [7.71, 12.22, 0.69], [3.93, 9.74, 12.01], [6.72, 7.86, 1.52], [10.48, 4.28, 8.33], [9.69, 0.29, 9.5], [14.16, 3.55, 5.38], [0.93, 10.97, 14.72], [13.58, 14.24, 0.86], [3.66, 11.94, 2.62], [0.84, 7.51, 11.06], [9.73, 8.51, 4.6], [12.54, 6.07, 12.83], [7.87, 13.41, 8.61], [8.8, 12.64, 5.12], [13.7, 1.19, 7.05], [1.46, 12.52, 6.31], [4.64, 8.27, 7.87], [13.85, 4.52, 14.94], [11.6, 1.83, 13.6], [3.98, 12.89, 13.92], [2.04, 6.87, 15.27], [4.98, 4.05, 14.61], [5.51, 14.18, 6.41], [1.77, 6.57, 5.48], [2.74, 15.14, 8.82], [7.48, 6.85, 10.51], [13.57, 11.31, 0.66], [5.19, 10.87, 0.38], [3.6, 1.54, 15.15], [14.48, 5.12, 8.54], [7.01, 9.86, 7.27]], "Te": [[5.57, 13.37, 10.28], [9.03, 7.45, 7.16], [8.94, 0.32, 12.24], [2.73, 15.02, 5.75], [11.03, 3.91, 5.53], [10.32, 4.44, 12.03], [4.4, 5.46, 2.09], [10.43, 14.81, 6.44], [14.45, 1.97, 13.77], [5.6, 5.7, 8.61], [7.15, 9.99, 4.44], [11.54, 3.24, 0.77], [12.3, 10.49, 13.58], [10.13, 8.9, 10.86], [11.87, 13.19, 10.27], [15.24, 4.75, 11.23], [4.51, 7.42, 5.1], [11.12, 10.74, 6.74], [1.9, 4.27, 14.13], [4.52, 2.0, 8.44], [5.77, 14.96, 14.7], [7.09, 7.0, 13.95], [14.9, 13.3, 8.43], [2.59, 0.72, 11.79], [8.96, 9.74, 1.36], [12.9, 7.31, 9.35], [10.71, 12.28, 3.05], [6.39, 9.46, 10.52], [12.56, 6.98, 4.61], [0.17, 13.06, 12.73], [0.32, 6.25, 2.23], [2.07, 3.73, 5.31], [0.73, 1.89, 8.56], [2.26, 10.42, 9.86], [6.75, 2.91, 5.4], [2.07, 13.44, 0.73], [11.07, 14.5, 14.96], [11.08, 7.14, 15.1], [15.21, 12.99, 3.96], [8.1, 11.63, 13.19], [14.52, 2.01, 3.07], [5.98, 3.16, 11.92], [8.2, 2.71, 8.74], [4.04, 1.24, 2.6], [15.11, 8.09, 13.85], [6.78, 14.27, 3.88], [1.91, 6.05, 8.3], [7.54, 2.84, 0.37], [3.45, 6.97, 12.05], [9.76, 0.89, 2.44], [13.03, 9.03, 2.68], [2.23, 9.54, 2.37], [8.41, 6.21, 3.15], [4.58, 11.58, 6.77], [0.35, 9.44, 6.6], [12.43, 2.39, 9.31]]}}, "density": {"method": "The volume that VASP's r²SCAN+rVV10 gave after the learned potential's quench.", "known_error": "It was about 4% under the measured density in 32 chalcogenide glasses and films.", "g_per_cm3": 5.89}, "thermal_conductivity": {"method": "Calculated by the harmonic theory of Allen and Feldman, in r²SCAN+rVV10 without spin, by our plane-wave PAW DFT code. That relaxed the cell's atoms again at its volume, to 0.003 eV/Å, and found its force constants by perturbation theory, at 300 eV and Γ. They were interpolated to 4×4×4 wavevectors. The long-ranged forces of the Born charges are left out in this cell, where the filled and empty levels at that k-point, which may be a defect's, lie within 0.5 eV, and the levels there are smeared by 0.05 eV. A mode's diffusivity sums its couplings to the others by the heat flux, and we gave that sum's delta function a Gaussian's standard deviation of 0.26 meV, which is four spacings of the lower half of the modes. The modes have Bose–Einstein statistics, and the structure is frozen at every temperature. Anharmonicity, the long free paths of sound waves, any electrons' heat and a film's interfaces are left out.", "known_error": "It usually reads low, and it failed its check on changes. For about 35 chalcogenide glasses and films at room temperature, it gave a median of about 0.75 of the measured value, and 0.6 to 1.15 for eight in ten. Most bulk selenides read about 0.7, as did Ge₂Sb₂Te₅, the best-measured film, while one laboratory's films and two Te-rich glasses mostly read high. It followed the changes among bulk Ge–Ga–Se glasses, but among like tellurides it did worse than assuming none. Other temperatures are unchecked, and many such glasses soften or crystallise below 600 K.", "cautions": ["Some of these results are doubtful; see the notes after them."], "at_300_k_w_per_m_k": 0.15, "along_x_y_and_z_at_300_k_w_per_m_k": [0.156, 0.143, 0.15], "by_temperature_w_per_m_k": {"100 K": 0.141, "150 K": 0.146, "200 K": 0.148, "250 K": 0.149, "300 K": 0.15, "400 K": 0.15, "500 K": 0.15, "600 K": 0.151}, "notes_on_the_results": {"cautions": ["In this cell, some interpolated modes away from Γ are imaginary, and are left out."]}}, "notes_on_the_results": {"remarks": ["5 of the 6 melts showed Bragg peaks at first, and ended amorphous only when cooled again, faster."]}, "run_times": ["r²SCAN+rVV10 relaxation, perturbation theory and Allen–Feldman sums in our DFT code (102 atoms): 3,423 s on 16 vCPUs (AMD EPYC)."]}